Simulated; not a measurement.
{"formula": "CuIn2AsS2", "space_group": "I-4m2", "property": "plasma frequency and Fermi velocity", "method": {"name": "r²SCAN", "program": "The DFT code and BoltzTraP2 26.3.1", "known_error": "In our tests on 28 metals, its plasma frequencies missed the measured ones by 13% in the median and were mostly too high, most of all in the magnets Fe and FeSn, at 1.7 and 2.6 times the measured."}, "notes": ["The remaining notes are on the crystal's structure and ground state.", "r²SCAN puts Cu's and Ag's filled d levels too high, so such a compound's gap is typically 0.6 to 1.1 eV too narrow, and can close."], "caution": "Some of these results are doubtful; see the notes after them.", "structure": {"cell": {"a": 4.098, "c": 16.815}, "sites": [["Cu", "2a", 0, 0, 0], ["In", "4e", 0, 0, 0.345], ["As", "2c", 0, 0.5, 0.25], ["S", "4f", 0, 0.5, 0.5676]], "relaxed_in": "r²SCAN", "starting_structure": "a calculated one, made by putting other elements into a structure from the Materials Project or the Crystallography Open Database and relaxing it with the learned potential PET-OMat"}, "values": {"plasma_frequency_eV": null, "rms_fermi_velocity_1e5_m_per_s": null, "resistivity_times_mean_free_path_1e-16_ohm_m2": null}, "ground_state": {"method": "r²SCAN", "program": "dft", "energy_above_hull_meV_per_atom": 34, "magnetic_order": "none"}, "notes_on_the_results": {"notes": ["BoltzTraP2 interpolated the bands from 14850 irreducible k-points. The sums over the Fermi surface are at 300 K, without spin–orbit coupling. The plasma frequency is Drude's, unscreened. All electrons are taken to have one mean free path λ, which isn't calculated. Correlations that make electrons heavier are left out. The figures below failed a check, so they are only a guide, and aren't given as values.", "The plasma frequency is 0.18 eV in the ab plane and 0.23 along c, with a root mean square of 0.20. The root-mean-square velocity is 3.61 × 10⁵ m/s.", "The resistivity times λ is 6700 × 10⁻¹⁶ Ω m² in the ab plane and 4400 along c, with a harmonic mean of 5700. A product of over 999 isn't given as a value, since it is only rough, and the k-mesh's noise can make it far too low.", "With under 0.02 states per eV and atom at the Fermi level the sums are unsure, since the k-meshes may miss or misjudge such small pockets of carriers. The valence and conduction bands overlap by next to nothing, if at all, so the number of carriers depends strongly on the temperature.", "A plasma frequency under 0.2 eV may be mostly the k-mesh's noise."]}, "run_times": {"this_property": ["r²SCAN single point with band energies, 2 runs (6 atoms, 400 k-points): 16 s (bands at 60 k-points) and 25 s (bands at 157 k-points) on 4 vCPUs (AMD EPYC).", "r²SCAN single point with band energies, 18 runs (6 atoms, 400 k-points): from 10 s (bands at 320 k-points) to 48 s (bands at 2,475 k-points) on 16 vCPUs, summing to 8.4 min.", "BoltzTraP2, band interpolation and Boltzmann transport, 5 runs (6 atoms, 4 bands): from 2 s (157 irreducible k-points) to 41 s (2,208 irreducible k-points) on 4 vCPUs, summing to 59 s.", "BoltzTraP2, band interpolation and Boltzmann transport, 2 runs (6 atoms, 4 bands): 6.6 min (6,664 irreducible k-points) and 26 min (14,850 irreducible k-points) on 32 vCPUs (AMD EPYC).", "Together these used 20 vCPU-hours."]}}